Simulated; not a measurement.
{"formula": "Zr6RuTe2", "space_group": "P-62m", "property": "Raman spectrum", "method": {"name": "harmonic modes at Γ, from force constants by perturbation theory in r²SCAN", "program": "The DFT code, with our own scripts for the modes and their symmetries", "known_error": "In our tests on 8 metals, half of 23 measured Raman lines were met within 2.1%, but three were 13 to 15% off."}, "notes": ["Only a few kinds of bond are examined in naming a mode's motion, so it may also stretch others.", "The lines' areas aren't calculated.", "The k-points can move a metal's low modes far: in our tests a denser mesh raised one by half in one metal, and made a large imaginary one real in another.", "The values leave out spin–orbit coupling."], "caution": "Some of these results are doubtful; see the notes after them.", "values": {"lines_allowed_by_symmetry": 10, "strongest_line_cm-1": null, "strongest_line_percent_of_area": null, "strongest_line_efficiency_1e-9_per_cm_per_sr": null, "total_efficiency_1e-9_per_cm_per_sr": null, "lines": [{"frequency_cm-1": 97, "symmetry": "E′", "kinetic_energy_and_motion": "Zr 58%, Te 24%, Ru 18%"}, {"frequency_cm-1": 108, "symmetry": "E′", "kinetic_energy_and_motion": "Te 41%, Zr 38%, Ru 22%"}, {"frequency_cm-1": 129, "symmetry": "E″", "kinetic_energy_and_motion": "Zr 100%"}, {"frequency_cm-1": 132, "symmetry": "A1′", "kinetic_energy_and_motion": "Zr 100%"}, {"frequency_cm-1": 157, "symmetry": "E″", "kinetic_energy_and_motion": "Zr 100%"}, {"frequency_cm-1": 161, "symmetry": "E′", "kinetic_energy_and_motion": "Zr 65%, Te 28%"}, {"frequency_cm-1": 180, "symmetry": "E′", "kinetic_energy_and_motion": "Zr 50%, Te 38%; stretches Zr–Te"}, {"frequency_cm-1": 195, "symmetry": "E′", "kinetic_energy_and_motion": "Zr 57%, Ru 29%"}, {"frequency_cm-1": 199, "symmetry": "E′", "kinetic_energy_and_motion": "Zr 72%, Te 28%; stretches Zr–Te"}, {"frequency_cm-1": 224, "symmetry": "A1′", "kinetic_energy_and_motion": "Zr 100%"}], "optical_modes_by_where_symmetry_allows_them": {"Raman": "2A1′ + 2E″", "infrared": "3A2″", "Raman and infrared": "6E′", "neither Raman nor infrared": "A1″ + 2A2′"}}, "structure": {"cell": {"a": 7.881, "c": 3.629}, "sites": [["Zr", "3f", 0.4063, 0, 0], ["Zr", "3g", 0.753, 0, 0.5], ["Ru", "1a", 0, 0, 0], ["Te", "2d", "1/3", "2/3", 0.5]], "relaxed_in": "r²SCAN", "starting_structure": "a calculated one from the Materials Cloud three-dimensional crystals database, as copied in the data set Massive Atomic Diversity"}, "ground_state": {"method": "r²SCAN", "program": "dft", "energy_above_hull_meV_per_atom": 1, "magnetic_order": "none"}, "notes_on_the_results": {"notes": ["In r²SCAN the crystal has no gap, so any laser would be in resonance.", "Its harmonic spectrum, by frozen waves, has a mode of 8i cm⁻¹ at L, so the crystal may distort at 0 K, and all of this is for the undistorted structure."]}, "run_times": {"this_property": ["r²SCAN DFPT Γ-point phonons with their ground state (9 atoms, 686 k-points): 18 min on 16 vCPUs (AMD EPYC)."]}}